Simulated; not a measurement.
{"formula": "Ba2NbF8", "space_group": "Cm", "property": "electric field gradients and quadrupole couplings", "method": {"name": "r²SCAN", "program": "dft", "known_error": "In our tests on 74 crystals, none a known magnet or with a U, 83 quadrupole couplings lay typically 10% from the measured ones, but small ones can be far off, and in four salts with nearly degenerate d orbitals Fe's Mössbauer splittings were mostly 1.6 to 3 times too large."}, "notes": ["The gradients are for atoms at rest. Vzz is the tensor's principal value of largest size. A coupling is the size of eQVzz/h, for the isotope's tabulated quadrupole moment Q (Stone, IAEA, INDC(NDS)-0833, 2021). A site's number counts its element's sites in the structure's order.", "The gradients are those of the magnetic state, whose order, uneven filling of the orbitals or slight distortion can give a site a gradient or an asymmetry that the structure's symmetry forbids. Where it makes a site's atoms differ, the largest is given. An NQR line leaves out the hyperfine field of that order, which would split it.", "The remaining notes are on the crystal's structure and ground state.", "r²SCAN can choose the wrong magnetic order, or give one to a crystal that really has none."], "caution": "Some of these results are doubtful; see the notes after them.", "structure": {"cell": {"a": 6.383, "b": 15.498, "c": 4.175, "beta": 124.74}, "sites": [["Ba", "4b", 0, 0.165, 0], ["Nb", "2a", 0.4882, 0, 0.0514], ["F", "2a", 0.1749, 0, 0.0623], ["F", "2a", 0.6073, 0, 0.6645], ["F", "4b", 0.2689, 0.4139, 0.3122], ["F", "4b", 0.2888, 0.1034, 0.7391], ["F", "4b", 0.5002, 0.2312, 0.4941]], "relaxed_in": "r²SCAN", "starting_structure": "a calculated one from the Alexandria database"}, "values": {"sites": {"Ba": {"Vzz_1e21_V_per_m2": -11.0, "asymmetry": 0.48, "isotope": "137Ba", "quadrupole_coupling_size_MHz": 62.7, "highest_NQR_line_MHz": 32.5}, "Nb": {"Vzz_1e21_V_per_m2": 16.9, "asymmetry": 0.82, "Vzz_axis": "at 54° to its shortest bond (to F)", "isotope": "93Nb", "quadrupole_coupling_size_MHz": 131, "highest_NQR_line_MHz": 20.6}, "F1": {"Vzz_1e21_V_per_m2": 8.53, "asymmetry": 0.14}, "F2": {"Vzz_1e21_V_per_m2": 11.3, "asymmetry": 0.18}, "F3": {"Vzz_1e21_V_per_m2": 6.5, "asymmetry": 0.06}, "F4": {"Vzz_1e21_V_per_m2": 6.33, "asymmetry": 0.83}, "F5": {"Vzz_1e21_V_per_m2": 1.7, "asymmetry": 0.54}}}, "ground_state": {"method": "r²SCAN", "program": "dft", "energy_above_hull_meV_per_atom": 55, "magnetic_order": "antiferromagnetic"}, "notes_on_the_results": {"notes": ["By Löwdin's projections, Nb's d orbitals hold 2.88 electrons, and dxy + dx²−y² − (dxz + dyz)/2 − dz² is +0.53, with z along the axis of Vzz. These counts move charge from anions to cations, so they compare only between sites with like neighbours, and to about 0.03 electron. A positive imbalance makes Vzz more positive, but uneven p orbitals, which aren't counted, often outweigh it.", "Where the asymmetry is near 1, Vzz's sign and axis say little.", "The remaining notes are on the crystal's structure and ground state.", "Without a U, the gap in r²SCAN of a compound with moments on an open d shell can be several times too narrow."]}, "run_times": {"this_property": ["r²SCAN single point with electric field gradients (22 atoms, 144 k-points, spin-polarised): 77 s on 16 vCPUs (AMD EPYC).", "r²SCAN single point (22 atoms, 144 k-points, spin-polarised): 1.9 min on 16 vCPUs (AMD EPYC).", "Together these used 50 vCPU-minutes."]}}